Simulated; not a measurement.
{"formula": "YBiO3", "space_group": "C2/m", "property": "Bader charges", "method": {"name": "r²SCAN, with Bader's analysis of the density", "program": "our DFT code", "known_error": "In our tests on over 100 crystals, our DFT code's and VASP's mean charges of an element differed by 0.01 e in the median, and by about 0.3 e at most, in perchlorates, where our DFT code's match a calculation with all the electrons."}, "notes": ["Sites are numbered by element in the order of the structure's list, and are given only where an element's atoms differ by 0.05 e or more.", "A Bader charge is not an oxidation state: in a salt it's usually smaller, and in an alloy it also counts how the atoms share the space.", "Our own script averages the atoms' charges, and gives any maximum of the density on a bond between two like atoms of a non-metal or metalloid to those atoms.", "The values leave out spin–orbit coupling.", "The remaining notes are on the crystal's structure and ground state.", "With spin–orbit coupling a gap in r²SCAN is usually too narrow, so it needn't be nearer the real one than the gap without."], "caution": "The crystal's structure or ground state is in some doubt; see the notes after the results.", "values": {"mean_charges_e": {"Y": 2.21, "Bi": 1.87, "O": -1.36}, "charges_of_unlike_sites_e": {"O1": -1.38, "O2": -1.31, "O3": -1.39}, "mean_basin_volumes_Å3": {"Y": 13.0, "Bi": 21.2, "O": 15.6}}, "structure": {"cell": {"a": 12.012, "b": 4.039, "c": 6.728, "beta": 97.13}, "sites": [["Y", "4i", 0.1298, 0, 0.4111], ["Bi", "4i", 0.3681, 0, 0.1423], ["O", "4i", 0.052, 0, 0.7092], ["O", "4i", 0.1894, 0, 0.1058], ["O", "4i", 0.3304, 0, 0.466]], "relaxed_in": "r²SCAN", "starting_structure": "a calculated one from the Alexandria database"}, "ground_state": {"method": "r²SCAN", "program": "our DFT code", "energy_above_hull_meV_per_atom": 74, "magnetic_order": "none"}, "notes_on_the_results": {"notes": ["The remaining notes are on the crystal's structure and ground state.", "Another structure of this formula, one built by analogy in space group C2/c, lies 23 meV per atom below the crystal.", "Without spin–orbit coupling, a wide gap in r²SCAN of an oxide of Bi is typically within about 10% of the measured edge of absorption."]}, "run_times": {"this_property": ["Our DFT code, r²SCAN single point with Bader charges (10 atoms, 270 k-points): 19 s on 4 vCPUs (AMD EPYC)."]}}